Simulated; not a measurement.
{"formula": "Sr3As2", "space_group": "I-42d", "property": "relaxed structure and formation energy", "method": {"name": "r²SCAN+rVV10", "program": "dft"}, "notes": ["A learned potential took the relaxation's first steps, and DFT finished it. No distortion of lower symmetry was looked for, except any that an order of spins or orbitals brings, so the crystal may be unstable against one.", "The hull is built from a list of measured and predicted phases of these elements, in the same method. Most of those were relaxed by a learned potential and then loosely by DFT, which in a few left the potential's cell as it was.", "A label such as Sr1 counts that element's sites, in the structure's order.", "The formation energy is relative to fcc Sr (ferromagnetic in r²SCAN+rVV10, unlike the real metal; the moments lower that metal by about 8 meV per Sr atom) and grey As."], "caution": "Some of these results are doubtful; see the notes after them.", "structure": {"cell": {"a": 9.496, "c": 28.368}, "sites": [["Sr", "16e", 0.0625, 0.1878, 0.0652], ["Sr", "16e", 0.0692, 0.1907, 0.3905], ["Sr", "16e", 0.0818, 0.1618, 0.7315], ["As", "8c", 0, 0, 0.1634], ["As", "8d", 0.3791, 0.25, 0.125], ["As", "16e", 0.1469, 0.2398, 0.2876]], "relaxed_in": "r²SCAN+rVV10", "before_relaxation": {"source": "a guess, made by putting other elements into another crystal's structure, and relaxing or resizing it with learned potentials", "space_group": "I-42d", "cell": {"a": 9.534, "c": 28.521}, "sites": [["Sr", "16e", 0.0631, 0.187, 0.065], ["Sr", "16e", 0.0677, 0.1913, 0.3907], ["Sr", "16e", 0.0792, 0.1657, 0.7317], ["As", "8c", 0, 0, 0.1642], ["As", "8d", 0.3793, 0.25, 0.125], ["As", "16e", 0.1427, 0.2416, 0.2878]]}}, "values": {"formation_energy_eV_per_atom": -1.342, "energy_above_hull_meV_per_atom": 15, "cohesive_energy_eV_per_atom": 3.73, "band_gap_eV": 0.22, "density_g_per_cm3": 4.29, "volume_Å3_per_atom": 31.97, "magnetic_order": "none", "dimensions_of_bonding": 3, "is_polar": false, "nearest_neighbours_Å": {"Sr–As": 3.05}, "neighbours": {"Sr1": "6 As at 3.08 to 3.77 Å and 4 Sr at 3.59 to 3.87 Å [SrAs₆ octahedron, uneven bonds, angles 79 to 109°]", "Sr2": "5 As at 3.05 to 3.45 Å", "Sr3": "5 As at 3.10 to 3.44 Å and 1 Sr at 3.44 Å", "As1": "8 Sr (4 at 3.08, 2 at 3.36 and 2 at 3.44 Å)", "As2": "8 Sr at 3.13 to 3.50 Å", "As3": "8 Sr at 3.05 to 3.77 Å"}, "lowest_mixture_of_other_formulas": [{"formula": "Sr5As3", "space_group": "P6_3/mcm", "share_of_atoms": 0.533, "formation_energy_eV_per_atom": -1.293, "structure_is_from": "the Materials Project"}, {"formula": "Sr4As3", "space_group": "Pbam", "share_of_atoms": 0.467, "formation_energy_eV_per_atom": -1.366, "structure_is_from": "the Materials Project"}], "energy_above_that_mixture_meV_per_atom": -15}, "measured": ["Measured on Sr3As2 (phase not stated): formation enthalpy -147.3 kcal/mol (298 K).", "Measured on Sr3As2 (phase not stated): formation enthalpy -147.3 kcal/mol, or -1.278 eV/atom (298 K)."], "notes_on_the_results": {"notes": ["Through its 6 As, Sr1 shares faces with 5 Sr, edges with 6 Sr, and corners with 15 Sr (Sr–As–Sr 124 to 169°). Through its 5 As, Sr2 shares faces with 2 Sr, edges with 8 Sr, and corners with 13 Sr (Sr–As–Sr 98 to 156°). Through its 5 As, Sr3 shares faces with 3 Sr, edges with 5 Sr, and corners with 16 Sr (Sr–As–Sr 98 to 169°).", "The crystal lies 15 meV per atom above another structure of this formula, one built by analogy with a form of Sc₃As₂, in space group Pnma. That structure has a formation energy of −1.357 eV per atom and 31.7 Å³ per atom, and is listed with 20 atoms in its primitive cell. On its own mesh of k-points, that structure's gap is 1.2 eV in r²SCAN+rVV10.", "The relaxed crystal is itself among the listed phases, one built by analogy with a form of Sr₃P₂.", "No moments survive from a start with parallel spins.", "Whether the band gap is direct is left open, since the calculated cell is nearly 3 copies of a smaller one, whose bands it folds together.", "In r²SCAN+rVV10, a gap as narrow as this crystal's is often half the real one, or less."], "on_the_method": {"known_error": "On compounds with a large volume per atom in our tests, it missed measured formation enthalpies by 0.06 eV per atom and volumes by 1.7% on average. Its competing phases and elements may have used any of our builds. Put on one zero, their energies agreed within 0.13 meV per atom in nine of ten, but about one magnetic run in fifty ended in another state."}}, "run_times": {"relaxation_and_ground_state": ["The learned potential PET-MAD, first guess at the structure, which DFT may not use (40 atoms): 9 s on 4 vCPUs (Intel Xeon).", "r²SCAN+rVV10 single point, 3 runs (40 atoms): from 21 s (9 k-points, spin-polarised, light settings) to 81 s (32 k-points) on 16 vCPUs (Intel Xeon), summing to 2.5 min.", "r²SCAN+rVV10 single point (40 atoms, 9 k-points, light settings): 41 s on 4 vCPUs (Intel Xeon).", "r²SCAN+rVV10 relaxation (40 atoms, 3×3×3 k-mesh, 5 steps): 57 s on 16 vCPUs (Intel Xeon).", "r²SCAN+rVV10 single point with band energies, 2 runs (40 atoms, 32 k-points): 37 s (bands at 7 k-points) and 78 s (bands at 29 k-points) on 16 vCPUs (Intel Xeon).", "Together these used 88 vCPU-minutes."]}}